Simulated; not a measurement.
{"formula": "La4Ru2Pt", "space_group": "Cc", "property": "Mössbauer parameters", "of": {"nucleus": "99Ru"}, "method": {"name": "r²SCAN", "program": "dft", "known_error": "In our tests its isomer shifts missed 11 measured ones by 0.06 mm/s on average, of a range of 1.9."}, "notes": ["The parameters are for atoms at rest. Velocities are for the γ ray of 89.4 keV. The coupling is eQVzz, for the excited level's tabulated quadrupole moment Q of +231 mb (Stone, IAEA, INDC(NDS)-0833, 2021). A site's number counts its element's sites in the structure's order.", "The isomer shift is against Ru metal, from the density at the nucleus by a straight line that is fitted to the measured shifts of 11 sites. Four of those are complex ions, which we calculated in salts of our own choice. We haven't compared this nucleus's calculated couplings with measured ones.", "Spin–orbit coupling is left out, which can move the gradients at and beside Pt. In our tests it moved some heavy elements' by next to nothing, and Bi's in Bi₂Se₃ by over half."], "structure": {"cell": {"a": 8.782, "b": 12.949, "c": 7.836, "beta": 124.11}, "sites": [["La", "4a", 0, 0.0085, 0], ["La", "4a", 0.0493, 0.434, 0.8994], ["La", "4a", 0.1593, 0.2432, 0.2961], ["La", "4a", 0.294, 0.1867, 0.8831], ["Ru", "4a", 0.3257, 0.0817, 0.4977], ["Ru", "4a", 0.4638, 0.3395, 0.2672], ["Pt", "4a", 0.2336, 0.3762, 0.6424]], "relaxed_in": "r²SCAN", "starting_structure": "a calculated one from the Alexandria database"}, "values": {"sites": {"Ru1": {"isomer_shift_mm_per_s": 0.0, "quadrupole_coupling_mm_per_s": -0.79, "Vzz_1e21_V_per_m2": -10.3, "asymmetry": 0.29, "Vzz_axis": "at 88° to its shortest bond (to La)"}, "Ru2": {"isomer_shift_mm_per_s": 0.03, "quadrupole_coupling_mm_per_s": -0.74, "Vzz_1e21_V_per_m2": -9.54, "asymmetry": 0.45, "Vzz_axis": "at 87° to its shortest bond (to La)"}}, "mean_isomer_shift_mm_per_s": 0.02}, "ground_state": {"method": "r²SCAN", "program": "dft", "energy_above_hull_meV_per_atom": 43, "magnetic_order": "none"}, "notes_on_the_results": {"notes": ["By Löwdin's projections, Ru1's d orbitals hold 7.57 electrons, and dxy + dx²−y² − (dxz + dyz)/2 − dz² is −0.09, with z along the axis of Vzz; Ru2's d orbitals hold 7.58 electrons, and dxy + dx²−y² − (dxz + dyz)/2 − dz² is −0.08, with z along the axis of Vzz. These counts move charge from anions to cations, so they compare only between sites with like neighbours, and to about 0.03 electron. A positive imbalance makes Vzz more positive, but uneven p orbitals, which aren't counted, often outweigh it."]}, "run_times": {"this_property": ["r²SCAN single point with electric field gradients, 2 runs (14 atoms): 28 s (256 k-points) and 51 s (8×8×8 k-mesh) on 16 vCPUs (AMD EPYC).", "r²SCAN single point (14 atoms, 256 k-points): 36 s on 16 vCPUs (AMD EPYC).", "Together these used 31 vCPU-minutes."]}}